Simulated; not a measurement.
{"material": "amorphous Si₆₄P₂₃Al₁₃ oxide", "family": "silicate glasses and oxynitrides", "design": {"base": "Si", "second": "P", "second_percent": 23, "third": "Al", "third_percent": 13, "fourth": null, "fourth_percent": 0, "nitrogen": 0}, "nominal_atomic_percent": {"Al": 4.26, "O": 67.21, "P": 7.54, "Si": 20.98}, "method": "One cell of this glass, which learned potentials quenched from the melt and DFT then relaxed. One cell's values scatter about the glass's. Springs kept the hot anions from pairing. So fast a quench leaves more disorder than a real glass has, and the composition may really crystallise or unmix. VASP then calculated the cells in r²SCAN+rVV10 at one k-point, without spin. A cell counts as relaxed if no force is over 0.15 eV/Å. A learned potential proposes how the ions follow a strain or a field, and directions in which it slides are pinned. That can leave one cell's modulus a fifth too high. The moduli are Voigt's averages, an upper bound. Neighbours are counted within 1.32 times the cation's usual distance to its three nearest anions, and their means are over the cations. The mean bond length averages each kind of bond's median. The formation energy is from the elements' crystals and molecules, whose runs had their own cutoff and k-meshes, with no correction. The electrons' responses are plain r²SCAN's. The spectrum is of independent electrons on a finer mesh, with the empty bands raised by HSE06's shift. Tauc's line is fitted where α is 30,000 to 200,000 per cm, and no gap is given where it ends well below the cells' lowest transitions. The index is at 633 nm, from ε∞ in a finite field, with that spectrum's dispersion.", "check_against_measurements": {"summary": "Against measurements on dense films and bulk glasses of oxides and oxynitrides, this method's mean error, and its root-mean-square error in a change, were: density 1% low and 5% (45 cases); Young's modulus 18% low and 21% (29 cases); index 1% high and 3% (34 cases); dielectric constant κ 3% low and 37% (76 cases); Tauc gap 13% low and 23% (31 cases, and 1 with no value). Over amorphous materials of all sorts, they were 1% high and 2% for 50 bond lengths, and 1% high and 13% for 53 coordination numbers. No formation energy or thermal conductivity was compared.", "properties": {"density": {"bar": "met", "least_change_taken_as_resolved": "12%"}, "Young's modulus": {"bar": "missed, with an error in a change of 21% (23% among films), against a bar of 11% and 64% for predicting no change", "least_change_taken_as_resolved": "26%"}, "refractive index": {"bar": "missed, with an error in a change of 4.1% among films, against a bar of 3.5% and 19% for predicting no change", "least_change_taken_as_resolved": "7%"}, "dielectric constant κ": {"bar": "missed, with an error in a change of 37% (45% among films), against a bar of 15% and 90% for predicting no change", "least_change_taken_as_resolved": "57%"}, "Tauc gap": {"bar": "missed, with an error in a change of 23%, against a bar of 9% and 39% for predicting no change", "least_change_taken_as_resolved": "26%"}, "mean bond length": {"bar": "missed, with an error in a change of 2.7% among films, against a bar of 2% and 22% for predicting no change", "least_change_taken_as_resolved": "4%"}, "mean coordination number": {"bar": "missed, with an error in a change of 13% (15% among films), against a bar of 10% and 69% for predicting no change", "least_change_taken_as_resolved": "17%"}}}, "atoms_in_the_cell": {"Al": 4, "O": 68, "P": 8, "Si": 21}, "density_g_per_cm3": 2.451, "youngs_modulus_gpa": 77.355, "mean_coordination": 4.121, "mean_bond_length_angstrom": 1.624, "formation_energy_ev_per_atom": -2.799, "static_dielectric_constant": 4.557, "refractive_index": 1.51, "tauc_gap_ev": 7.356, "bulk_modulus_gpa": 45.892, "shear_modulus_gpa": 31.727, "electronic_dielectric_constant": 2.254, "hse06_gap_between_levels_at_gamma_ev": 6.314, "failures": [], "structure_from_the_learned_potential": {"cubic_cell_side_angstrom": 11.16, "positions_angstrom": {"Al": [[7.37, 5.47, 1.188], [2.497, 2.086, 5.219], [4.805, 8.664, 9.511], [2.543, 3.945, 7.785]], "O": [[8.08, 4.193, 5.744], [1.729, 1.184, 3.96], [0.323, 9.908, 8.668], [8.826, 6.126, 1.897], [3.328, 3.346, 0.2], [6.892, 10.522, 6.344], [1.73, 3.7, 9.277], [2.176, 1.451, 1.651], [6.066, 8.424, 5.377], [7.066, 0.865, 2.353], [3.683, 0.869, 5.681], [7.557, 4.739, 10.687], [3.262, 3.572, 4.828], [8.773, 2.699, 3.678], [4.739, 8.542, 2.446], [3.947, 9.657, 6.236], [2.461, 5.93, 4.15], [4.004, 7.148, 6.603], [6.026, 3.019, 9.571], [7.461, 0.394, 11.052], [4.658, 2.235, 2.208], [9.269, 6.006, 7.13], [4.072, 0.77, 0.012], [10.913, 2.189, 2.582], [6.84, 9.676, 1.441], [8.14, 0.81, 8.244], [5.685, 8.655, 7.997], [2.929, 10.23, 1.687], [2.032, 5.649, 11.112], [3.779, 10.074, 9.302], [8.275, 7.45, 8.844], [8.434, 2.417, 10.112], [7.741, 9.725, 4.002], [3.808, 7.143, 9.105], [3.853, 1.534, 8.774], [5.353, 10.627, 4.411], [2.293, 5.667, 7.584], [7.917, 1.616, 5.735], [0.072, 1.133, 7.759], [8.951, 8.068, 0.161], [5.901, 1.684, 7.275], [2.885, 10.224, 4.066], [6.64, 4.105, 1.92], [4.256, 3.762, 7.681], [4.336, 4.681, 2.964], [1.919, 3.873, 2.793], [10.716, 7.379, 8.541], [6.317, 6.863, 1.227], [10.761, 2.104, 5.288], [0.765, 3.391, 0.536], [1.96, 8.088, 7.735], [7.835, 4.108, 8.327], [1.722, 0.57, 9.856], [11.152, 6.909, 1.086], [10.2, 0.633, 10.08], [0.566, 10.446, 2.436], [1.339, 8.087, 10.313], [6.46, 8.493, 10.441], [1.613, 2.84, 6.646], [4.381, 8.697, 0.223], [2.432, 7.771, 1.511], [9.897, 8.602, 2.616], [9.123, 10.749, 1.473], [6.152, 3.085, 4.262], [9.855, 0.124, 3.882], [9.299, 8.502, 6.712], [8.555, 9.972, 9.551], [10.229, 3.599, 7.341]], "P": [[6.677, 9.818, 4.966], [3.031, 6.952, 7.807], [2.974, 4.632, 3.74], [7.507, 3.545, 9.759], [7.577, 11.077, 1.374], [9.363, 7.448, 7.712], [3.932, 10.663, 5.089], [3.535, 8.835, 1.565]], "Si": [[1.091, 2.751, 1.973], [1.95, 4.054, 10.799], [1.407, 7.057, 0.401], [0.293, 0.298, 9.135], [3.674, 1.975, 0.978], [1.969, 11.136, 2.863], [9.656, 7.418, 1.493], [7.658, 2.925, 4.809], [10.112, 10.211, 2.679], [10.048, 1.73, 3.876], [0.778, 8.406, 8.837], [7.229, 0.853, 6.954], [3.344, 0.363, 9.753], [8.579, 0.501, 9.8], [5.008, 8.438, 6.613], [5.032, 2.532, 8.325], [0.002, 2.404, 6.805], [5.953, 8.374, 1.009], [5.511, 3.504, 2.822], [8.864, 4.448, 7.12], [8.084, 8.554, 10.052]]}}, "structure_relaxed_by_dft": {"cubic_cell_side_angstrom": 11.126, "positions_angstrom": {"Al": [[7.344, 5.436, 1.188], [2.489, 2.098, 5.193], [4.787, 8.621, 9.483], [2.557, 3.933, 7.743]], "O": [[8.05, 4.198, 5.725], [1.724, 1.187, 3.946], [0.328, 9.892, 8.641], [8.792, 6.078, 1.919], [3.32, 3.321, 0.2], [6.918, 10.475, 6.31], [1.743, 3.684, 9.231], [2.164, 1.434, 1.638], [6.051, 8.4, 5.342], [7.03, 0.869, 2.37], [3.694, 0.898, 5.643], [7.536, 4.727, 10.654], [3.226, 3.599, 4.809], [8.742, 2.708, 3.66], [4.71, 8.514, 2.442], [3.951, 9.651, 6.21], [2.452, 5.948, 4.085], [3.99, 7.13, 6.564], [6.015, 3.004, 9.547], [7.421, 0.422, 11.038], [4.627, 2.201, 2.226], [9.228, 6.011, 7.106], [4.085, 0.749, 0.016], [10.874, 2.166, 2.571], [6.794, 9.662, 1.433], [8.142, 0.794, 8.227], [5.674, 8.625, 7.972], [2.899, 10.185, 1.663], [2.035, 5.623, 11.077], [3.763, 10.029, 9.269], [8.245, 7.435, 8.819], [8.418, 2.417, 10.08], [7.726, 9.675, 3.959], [3.793, 7.108, 9.065], [3.841, 1.531, 8.751], [5.366, 10.61, 4.4], [2.291, 5.647, 7.539], [7.913, 1.622, 5.722], [0.073, 1.147, 7.755], [8.91, 8.017, 0.179], [5.895, 1.642, 7.262], [2.909, 10.214, 4.035], [6.612, 4.06, 1.898], [4.271, 3.749, 7.635], [4.315, 4.66, 2.932], [1.908, 3.869, 2.765], [10.68, 7.366, 8.513], [6.299, 6.831, 1.237], [10.729, 2.102, 5.275], [0.75, 3.37, 0.514], [1.954, 8.067, 7.7], [7.808, 4.097, 8.3], [1.723, 0.573, 9.854], [11.111, 6.867, 1.083], [10.179, 0.637, 10.087], [0.55, 10.41, 2.427], [1.341, 8.061, 10.285], [6.427, 8.454, 10.417], [1.617, 2.835, 6.625], [4.35, 8.649, 0.22], [2.415, 7.734, 1.518], [9.86, 8.56, 2.624], [9.074, 10.71, 1.478], [6.117, 3.08, 4.266], [9.811, 0.12, 3.886], [9.259, 8.508, 6.704], [8.531, 9.948, 9.572], [10.202, 3.608, 7.319]], "P": [[6.679, 9.782, 4.936], [3.019, 6.932, 7.766], [2.955, 4.641, 3.704], [7.486, 3.539, 9.729], [7.535, 11.053, 1.385], [9.329, 7.444, 7.689], [3.942, 10.657, 5.064], [3.51, 8.798, 1.556]], "Si": [[1.076, 2.741, 1.957], [1.946, 4.032, 10.757], [1.4, 7.024, 0.402], [0.296, 0.31, 9.127], [3.665, 1.95, 0.977], [1.956, 11.103, 2.844], [9.621, 7.372, 1.511], [7.63, 2.928, 4.796], [10.064, 10.17, 2.684], [10.007, 1.726, 3.868], [0.779, 8.39, 8.81], [7.237, 0.835, 6.934], [3.34, 0.353, 9.728], [8.558, 0.518, 9.797], [5.0, 8.416, 6.585], [5.029, 2.514, 8.294], [0.007, 2.408, 6.789], [5.925, 8.342, 1.016], [5.485, 3.477, 2.815], [8.837, 4.453, 7.097], [8.052, 8.522, 10.039]]}}, "run_times": ["melt and quench on the learned potential PET-MAD-S 1.6 (with VASP's single points, to correct its pressure), 6 runs (100 to 101 atoms): 6,013 to 10,061 s each on 4 vCPUs (AMD EPYC, Intel Xeon).", "r²SCAN+rVV10 relaxation in VASP, 6 runs (100 to 101 atoms): 260 to 424 s each on 16 vCPUs (AMD EPYC, Intel Xeon).", "r²SCAN response to a field in VASP, 4 runs (100 to 101 atoms): 620 to 3,693 s each on 16 vCPUs (AMD EPYC, Intel Xeon).", "r²SCAN+rVV10 force constants in VASP, 4 runs (100 to 101 atoms): 391 to 942 s each on 16 vCPUs (AMD EPYC).", "r²SCAN+rVV10 elastic constants in VASP, 6 runs (100 to 101 atoms): 615 to 5,719 s each on 16 vCPUs (AMD EPYC, Intel Xeon).", "HSE06 levels in VASP, 4 runs (100 to 101 atoms): 122 to 150 s each on 16 vCPUs (AMD EPYC, Intel Xeon).", "r²SCAN optical spectrum in VASP, 4 runs (100 to 101 atoms): 339 to 977 s each on 16 vCPUs (AMD EPYC, Intel Xeon).", "r²SCAN response to a field in VASP (again, by damped steps, as the Born charges had missed their sum rule), 2 runs (100 to 101 atoms): 1,234 to 1,350 s each on 16 vCPUs (AMD EPYC)."]}